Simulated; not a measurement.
{"formula": "Zr2P3S", "space_group": "P4mm", "property": "relaxed structure and formation energy", "method": {"name": "r²SCAN", "program": "dft", "known_error": "On compounds other than oxides and halides in our tests, it missed measured formation enthalpies by 0.06 eV per atom and volumes by 1.6% on average. Its competing phases and elements may have used any of our builds. Put on one zero, their energies agreed within 0.13 meV per atom in nine of ten, but about one magnetic run in fifty ended in another state."}, "notes": ["A learned potential took the relaxation's first steps, and DFT finished it. No distortion of lower symmetry was looked for, except any that an order of spins or orbitals brings, so the crystal may be unstable against one.", "The hull is built from a list of measured and predicted phases of these elements, in the same method. Most of those were relaxed by a learned potential and then loosely by DFT, which in a few left the potential's cell as it was.", "In our tests the cohesive energies of 22 transition metals missed by 0.4 eV per atom on average, and a compound carries its elements' errors in proportion.", "The states at the Fermi level are averaged over about 0.1 eV.", "A label such as Zr1 counts that element's sites, in the structure's order.", "Our list of phases has no other structure of this formula, so none was compared.", "The relaxed crystal is itself among the listed phases, one from the Materials Project."], "values": {"formation_energy_eV_per_atom": -1.242, "energy_above_hull_meV_per_atom": 37, "cohesive_energy_eV_per_atom": 5.32, "band_gap_eV": 0.0, "states_at_fermi_level_per_eV_per_atom": 0.18, "unenhanced_sommerfeld_coefficient_mJ_per_K2_per_mol_of_atoms": 0.43, "density_g_per_cm3": 5.01, "volume_Å3_per_atom": 16.99, "magnetic_order": "none", "dimensions_of_bonding": 3, "is_polar": true, "nearest_neighbours_Å": {"P–P": 2.55, "Zr–S": 2.69, "Zr–P": 2.7}, "neighbours": {"Zr1": "4 S at 2.69 Å and 5 P (4 at 2.74 and 1 at 2.79 Å)", "Zr2": "8 P (4 at 2.70 and 4 at 2.77 Å) and 1 S at 2.81 Å", "P1": "5 Zr (4 at 2.70 and 1 at 2.79 Å)", "P2": "4 P at 2.55 Å and 4 Zr (2 at 2.74 and 2 at 2.77 Å)", "S": "5 Zr (4 at 2.69 and 1 at 2.81 Å)"}, "shortest_distances_of_other_pairs_Å": {"Zr–Zr": 3.6}, "lowest_mixture_of_other_formulas": [{"formula": "ZrP2", "space_group": "Pnma", "share_of_atoms": 0.5, "formation_energy_eV_per_atom": -1.085, "structure_is_from": "the Materials Project"}, {"formula": "ZrPS", "space_group": "Immm", "share_of_atoms": 0.5, "formation_energy_eV_per_atom": -1.473, "structure_is_from": "Alexandria"}], "energy_above_that_mixture_meV_per_atom": 37}, "structure": {"cell": {"a": 3.603, "c": 7.849}, "sites": [["Zr", "1a", 0, 0, 0], ["Zr", "1b", 0.5, 0.5, 0.4688], ["P", "1a", 0, 0, 0.3558], ["P", "2c", 0.5, 0, 0.7363], ["S", "1b", 0.5, 0.5, 0.1105]], "relaxed_in": "r²SCAN", "before_relaxation": {"source": "a calculated one from the Materials Project", "space_group": "P4mm", "cell": {"a": 3.605, "c": 7.845}, "sites": [["Zr", "1a", 0, 0, 0], ["Zr", "1b", 0.5, 0.5, 0.4674], ["P", "1a", 0, 0, 0.3547], ["P", "2c", 0.5, 0, 0.7356], ["S", "1b", 0.5, 0.5, 0.1103]]}}, "notes_on_the_results": {"notes": ["Through its 5 P and 4 S, Zr1 shares faces with 4 Zr, edges with 8 Zr, and corners with 4 Zr. Through its 8 P and 1 S, Zr2 shares faces with 4 Zr, edges with 8 Zr, and corners with 4 Zr.", "The formation energy is relative to ω-Zr (lower in r²SCAN than its usual form), black P (measured enthalpies usually start from red P or else from white P, which lies higher) and orthorhombic S₈.", "No lower state came from starting with parallel spins."]}, "run_times": {"relaxation_and_ground_state": ["r²SCAN single point, 5 runs (6 atoms): from 3 s (294 k-points, light settings) to 14 s (968 k-points) on 4 vCPUs, summing to 43 s.", "r²SCAN relaxation, 2 runs (6 atoms, 5 steps): 10 s (384 k-points) and 28 s (968 k-points) on 4 vCPUs.", "r²SCAN single point with band energies (6 atoms, 432 k-points, bands at 205 k-points): 16 s on 4 vCPUs (Intel Xeon 6975P-C).", "Together these used 6.5 vCPU-minutes."]}}